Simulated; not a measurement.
{"formula": "C2Cl6", "space_group": "Pnma", "property": "relaxed structure and formation energy", "method": {"name": "r²SCAN+rVV10", "program": "dft", "known_error": "On crystals of molecules or chains in our tests, it missed measured formation enthalpies by 0.07 eV per atom and volumes by 3% on average. Its competing phases and elements may have used any of our builds. Put on one zero, their energies agreed within 0.13 meV per atom in nine of ten, but about one magnetic run in fifty ended in another state."}, "notes": ["A learned potential took the relaxation's first steps, and DFT finished it. No distortion of lower symmetry was looked for, except any that an order of spins or orbitals brings, so the crystal may be unstable against one.", "The hull is built from a list of measured and predicted phases of these elements, in the same method. Most of those were relaxed by a learned potential and then loosely by DFT, which in a few left the potential's cell as it was.", "The cohesive energy is relative to free atoms, and not to free molecules.", "A label such as C1 counts that element's sites, in the structure's order.", "The formation energy is relative to graphite and Cl₂ molecules.", "In a crystal of molecules, the gap in r²SCAN+rVV10 was typically 35 to 45% narrower than by G₀W₀ in our tests."], "structure": {"cell": {"a": 11.107, "b": 9.961, "c": 6.274}, "sites": [["C", "4c", 0.1091, 0.25, 0.2142], ["C", "4c", 0.1428, 0.25, 0.9693], ["Cl", "4c", 0.0086, 0.25, 0.8154], ["Cl", "4c", 0.2422, 0.25, 0.3688], ["Cl", "8d", 0.024, 0.1042, 0.2731], ["Cl", "8d", 0.2283, 0.1048, 0.9087]], "relaxed_in": "r²SCAN+rVV10", "before_relaxation": {"source": "a measured one from the Crystallography Open Database", "space_group": "Pnma", "cell": {"a": 11.285, "b": 10.039, "c": 6.363}, "sites": [["C", "4c", 0.1086, 0.25, 0.2187], ["C", "4c", 0.1393, 0.25, 0.9754], ["Cl", "4c", 0.0074, 0.25, 0.8231], ["Cl", "4c", 0.2405, 0.25, 0.3711], ["Cl", "8d", 0.0246, 0.1065, 0.2855], ["Cl", "8d", 0.2232, 0.1065, 0.9087]]}}, "values": {"formation_energy_eV_per_atom": -0.301, "energy_above_hull_meV_per_atom": 0, "cohesive_energy_eV_per_atom": 3.21, "band_gap_eV": 4.83, "gap_is_direct": false, "least_direct_gap_eV": 4.85, "density_g_per_cm3": 2.26, "volume_Å3_per_atom": 21.69, "magnetic_order": "none", "dimensions_of_bonding": 0, "is_polar": false, "nearest_neighbours_Å": {"C–C": 1.58, "C–Cl": 1.77}, "neighbours": {"C1": "1 C at 1.58 Å and 3 Cl at 1.77 Å", "C2": "1 C at 1.58 Å and 3 Cl (2 at 1.77 and 1 at 1.78 Å)", "Cl1": "1 C at 1.78 Å", "Cl2": "1 C at 1.77 Å", "Cl3": "1 C at 1.77 Å", "Cl4": "1 C at 1.77 Å"}, "lowest_mixture_of_other_formulas": [{"formula": "CCl4", "space_group": "C2/c", "share_of_atoms": 0.938, "formation_energy_eV_per_atom": -0.313, "structure_is_from": "the Materials Project"}, {"formula": "C", "share_of_atoms": 0.062}], "energy_above_that_mixture_meV_per_atom": -8}, "measured": ["Measured at 150 K: a = 11.285 Å, b = 10.039 Å and c = 6.363 Å (Negrier et al., Crystal Growth & Design, 2013; COD 4507298). The relaxed volume is 3.7% smaller. In the measured cell, the relaxed fractional coordinates put every atom within 0.09 Å of its measured place.", "Measured: volume 23.57 Å³/atom (305 K, diffraction).", "Measured: volume 23.49 Å³/atom (293 K, diffraction).", "Measured: volume 22.25 Å³/atom (100 K, diffraction)."], "notes_on_the_results": {"notes": ["The strongest bonds, judged by their lengths, form separate C₂Cl₆ groups, and the shortest contact between those is Cl–Cl at 3.55 Å.", "Learned potentials relaxed some other structures of this formula and put them higher, and DFT didn't calculate them. The nearest is in space group Fmmm, and is estimated to lie about 145 meV per atom higher.", "The relaxed crystal is itself among the listed phases, one from the Materials Project, and the Materials Project or the COD lists a sample in its space group.", "No moments survive from a start with parallel spins.", "The band gap is indirect, from Γ to the zone-boundary point k = (0.5, 0, 0). At their nearest, the two edges' k-points lie 0.28 Å⁻¹ apart. The least direct gap lies at a point near k = (0.33, 0, 0). Here k is in the reciprocal axes of the conventional cell."]}, "run_times": {"relaxation_and_ground_state": ["The learned potential PET-MAD, first guess at the structure, which DFT may not use (32 atoms): 17 s on 4 vCPUs (Intel Xeon).", "r²SCAN+rVV10 single point (32 atoms, 12 k-points, spin-polarised): 14 s on 16 vCPUs (Intel Xeon).", "r²SCAN+rVV10 relaxation, 2 runs (32 atoms): 13 s (12 k-points, 7 steps) and 15 s (60 k-points, 2 steps) on 16 vCPUs (AMD EPYC).", "r²SCAN+rVV10 single point with band energies, 3 runs (32 atoms, 16 k-points): from 8 s (bands at 7 k-points) to 18 s (bands at 54 k-points) on 16 vCPUs (AMD EPYC), summing to 36 s.", "Together these used 22 vCPU-minutes."]}}